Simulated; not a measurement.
{"formula": "ZrSnSe2", "space_group": "R-3m", "property": "Mössbauer parameters", "of": {"nucleus": "119Sn"}, "method": {"name": "r²SCAN+rVV10", "program": "dft", "known_error": "In our tests its isomer shifts missed 27 measured ones by 0.12 mm/s on average, and its splittings were typically a quarter off, and too large for tin(II)."}, "notes": ["The parameters are for atoms at rest. Velocities are for the γ ray of 23.87 keV. The splitting has the sign of eQVzz, for the excited level's tabulated quadrupole moment Q of −132 mb (Stone, IAEA, INDC(NDS)-0833, 2021).", "The isomer shift is against CaSnO₃ or SnO₂, from the density at the nucleus by a straight line that is fitted to the measured shifts of 27 sites. How well it ranks similar crystals hasn't been tested.", "Spin–orbit coupling is left out, which can move the gradients at and beside Sn. In our tests it moved some heavy elements' by next to nothing, and Bi's in Bi₂Se₃ by over half."], "values": {"sites": {"Sn": {"isomer_shift_mm_per_s": 3.19, "quadrupole_splitting_mm_per_s": -1.15, "Vzz_1e21_V_per_m2": 13.9, "asymmetry": 0, "Vzz_axis": "along c (towards a neighbouring Se)"}}}, "structure": {"cell": {"a": 3.647, "c": 27.534}, "sites": [["Zr", "3a", 0, 0, 0], ["Sn", "3b", 0, 0, 0.5], ["Se", "6c", 0, 0, 0.3936]], "relaxed_in": "r²SCAN+rVV10", "starting_structure": "a calculated one from the Alexandria database"}, "ground_state": {"method": "r²SCAN+rVV10", "program": "dft", "energy_above_hull_meV_per_atom": 142, "magnetic_order": "none"}, "notes_on_the_results": {"notes": ["By Löwdin's projections, Sn's valence shell holds 1.81 s and 2.06 p electrons, of which the p orbital along the axis of Vzz holds 0.54 electrons, and the two across it 0.76 each on average. These counts move charge from anions to cations, so they compare only between sites with like neighbours, and to about 0.03 electron. In our tests such counts followed large changes of a gradient, but not always those of about 10%. In a few test crystals an s electron was worth about +3.6 mm/s of shift, and a p electron −0.4."]}, "run_times": {"this_property": ["r²SCAN+rVV10 single point with electric field gradients, 2 runs (4 atoms): 7 s (4,624 k-points) and 38 s (10,000 k-points) on 16 vCPUs.", "r²SCAN+rVV10 single point (4 atoms, 2,700 k-points): 17 s on 16 vCPUs (Intel Xeon).", "Together these used 17 vCPU-minutes."]}}